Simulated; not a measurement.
{"material": "In(101) on TiSi₂(001) (C54 structure)", "family": "metal films on silicides and a germanide", "design": {"metal": "In(101)", "substrate": "TiSi2(001)"}, "interface": "In(101) on TiSi₂(001) (C54 structure)", "metal_structure": "body-centred tetragonal", "model": "A clean film on a clean face, at 0 K. It is strained to a common cell with at least six of its atoms to a layer, and never to a smaller one or a multiple of that, even where the two lattices match, so it usually meets the face at many different sites. The work of adhesion is the work to part them, or twice the metal's surface energy if that is less. The contact angle follows from it by the Young–Dupré equation.", "method": "r²SCAN+rVV10 with PAW at 450 eV, in the DFT code. The learned potential PET-MAD searched for the face's reconstruction and the film's placing, and DFT relaxed the lowest that it found, with the ceramic's lower half held and the film's outer layers rigid. There is no dipole correction. Each material's crystal and surface energy, and an insulator's band edges, were calculated once beforehand, and aren't among this design's timed runs.", "check_against_measurements": {"summary": "No measurement of wetting was found for these crystals, so the values are unchecked. On insulating oxides and halides, the same method's changes were 0.73 J/m² off, against 0.84 for predicting none.", "properties": {}}, "caution": "Some of these results are doubtful; see the notes after them.", "work_of_adhesion_J_per_m2": 1.03, "work_to_part_J_per_m2": 1.59, "work_to_part_before_sides_relax_J_per_m2": 1.71, "work_to_part_by_PET_MAD_J_per_m2": 1.27, "given_back_as_sides_relax_J_per_m2": {"film": 0.05, "ceramic": 0.07}, "contact_angle_degrees": 0, "metal_surface_energy_J_per_m2": 0.52, "ceramic_surface_energy_mean_of_both_faces_J_per_m2": 2.26, "first_layer_above_highest_ceramic_atom_angstrom": 2.45, "first_layer_to_nearest_ceramic_atom": {"In–Si": {"least_angstrom": 2.72, "mean_angstrom": 2.92, "film_atoms": 12, "film_atoms_near_the_least": 9, "near_means_within_angstrom": 0.35}, "In–Ti": {"least_angstrom": 2.89, "mean_angstrom": 3.09, "film_atoms": 12, "film_atoms_near_the_least": 7, "near_means_within_angstrom": 0.35}}, "in_the_top_angstrom_of_a_cell_of_the_bare_face": "1 Ti and 2 Si", "area_angstrom2": 117.5, "film_principal_strains": [0.0582, -0.0258], "angle_as_laid_between_film_shortest_in_plane_bond_and_face_shortest_repeat_degrees": 19.0, "k_mesh": [3, 2, 1], "crystals": ["TiSi₂ is indexed in Fddd, with a = 4.771 Å, b = 8.210 Å, c = 8.514 Å, as DFT relaxed it. It started from the Crystallography Open Database's entry 1532210, which PET-MAD relaxed first."], "structure_relaxed_by_PET_MAD": {"cell_angstrom": [[9.495, 0.0, 0.0], [2.443, 12.375, 0.0], [0.0, 0.0, 27.965]], "elements": ["Si", "Si", "Si", "Si", "Si", "Si", "Si", "Si", "Si", "Si", "Si", "Si", "Ti", "Ti", "Ti", "Ti", "Ti", "Ti", "Ti", "Ti", "Ti", "Ti", "Ti", "Ti", "Si", "Si", "Si", "Si", "Si", "Si", "Si", "Si", "Si", "Si", "Si", "Si", "Ti", "Ti", "Ti", "Ti", "Ti", "Ti", "Si", "Si", "Si", "Si", "Si", "Si", "Si", "Si", "Si", "Si", "Si", "Si", "Ti", "Ti", "Ti", "Ti", "Ti", "Ti", "Si", "Si", "Si", "Si", "Si", "Si", "Si", "Si", "Si", "Si", "Si", "Si", "In", "In", "In", "In", "In", "In", "In", "In", "In", "In", "In", "In", "In", "In", "In", "In", "In", "In", "In", "In", "In", "In", "In", "In", "In", "In", "In", "In", "In", "In", "In", "In", "In", "In", "In", "In", "In", "In", "In", "In", "In", "In", "In", "In", "In", "In", "In", "In"], "positions_angstrom": [[1.218, 0.607, 5.513], [5.966, 0.607, 5.513], [3.615, 4.732, 5.513], [8.363, 4.732, 5.513], [6.012, 8.857, 5.513], [10.76, 8.857, 5.513], [1.177, 3.518, 5.513], [5.924, 3.518, 5.513], [3.574, 7.643, 5.513], [8.321, 7.643, 5.513], [5.97, 11.768, 5.513], [10.718, 11.768, 5.513], [8.319, 2.062, 5.5], [3.572, 2.062, 5.5], [10.716, 6.187, 5.5], [5.969, 6.187, 5.5], [3.618, 10.312, 5.5], [8.366, 10.312, 5.5], [1.198, 2.062, 7.63], [5.946, 2.062, 7.63], [3.595, 6.187, 7.63], [8.343, 6.187, 7.63], [5.992, 10.312, 7.63], [10.74, 10.312, 7.63], [8.299, 3.454, 7.63], [3.551, 3.454, 7.63], [10.696, 7.579, 7.63], [5.948, 7.579, 7.63], [3.597, 11.704, 7.63], [8.345, 11.704, 7.63], [3.593, 0.671, 7.63], [8.341, 0.671, 7.63], [5.99, 4.796, 7.63], [1.243, 4.796, 7.63], [8.387, 8.92, 7.63], [3.64, 8.92, 7.63], [2.377, -0.004, 9.766], [7.123, -0.004, 9.779], [4.773, 4.122, 9.77], [9.52, 4.119, 9.768], [7.168, 8.244, 9.767], [2.422, 8.245, 9.772], [2.417, 2.744, 9.773], [7.164, 2.728, 9.775], [4.814, 6.856, 9.77], [9.562, 6.869, 9.77], [7.213, 10.994, 9.762], [2.461, 10.973, 9.775], [9.476, 1.37, 9.765], [4.733, 1.386, 9.767], [2.384, 5.509, 9.774], [7.123, 5.498, 9.765], [4.773, 9.618, 9.761], [9.527, 9.636, 9.775], [2.339, 4.152, 11.928], [7.192, 4.093, 11.917], [4.851, 8.208, 11.927], [9.492, 8.279, 11.928], [4.69, 0.031, 11.916], [9.541, -0.043, 11.919], [2.329, 1.466, 11.906], [7.251, 1.417, 11.883], [4.88, 5.539, 11.86], [9.479, 5.595, 11.899], [7.125, 9.728, 11.888], [2.571, 9.657, 11.878], [9.552, 2.636, 11.9], [4.624, 2.705, 11.862], [2.274, 6.827, 11.868], [7.221, 6.769, 11.893], [4.853, 10.887, 11.883], [9.403, 10.952, 11.878], [13.605, 9.132, 14.578], [10.063, 7.169, 14.535], [16.003, 5.337, 14.47], [14.245, 12.253, 14.297], [10.716, 10.286, 14.222], [16.665, 8.364, 14.317], [14.843, 15.302, 14.512], [11.246, 13.383, 14.529], [17.335, 11.463, 14.569], [12.998, 6.052, 14.237], [11.889, 16.484, 14.321], [17.884, 14.56, 14.225], [11.549, 6.961, 17.126], [8.158, 5.938, 17.066], [14.26, 5.099, 17.073], [11.988, 10.059, 17.09], [8.631, 9.068, 17.071], [14.894, 8.189, 17.213], [12.733, 13.145, 17.176], [9.332, 12.133, 17.141], [15.386, 11.298, 17.088], [13.273, 16.251, 17.166], [9.97, 15.21, 16.973], [16.173, 14.383, 17.094], [13.244, 6.698, 19.766], [9.875, 5.666, 19.766], [16.002, 4.635, 19.766], [13.855, 9.791, 19.766], [10.486, 8.76, 19.766], [16.613, 7.729, 19.766], [14.466, 12.885, 19.766], [11.097, 11.854, 19.766], [17.224, 10.822, 19.766], [15.076, 15.978, 19.766], [11.708, 14.947, 19.766], [17.834, 13.916, 19.766], [12.33, 8.45, 22.465], [8.961, 7.418, 22.465], [15.088, 6.387, 22.465], [12.941, 11.543, 22.465], [9.572, 10.512, 22.465], [15.699, 9.481, 22.465], [13.551, 14.637, 22.465], [10.183, 13.606, 22.465], [16.309, 12.574, 22.465], [11.719, 5.356, 22.465], [10.793, 16.699, 22.465], [16.92, 15.668, 22.465]]}, "structure_relaxed_by_DFT": {"cell_angstrom": [[9.495, 0.0, 0.0], [2.443, 12.375, 0.0], [0.0, 0.0, 27.965]], "elements": ["Si", "Si", "Si", "Si", "Si", "Si", "Si", "Si", "Si", "Si", "Si", "Si", "Ti", "Ti", "Ti", "Ti", "Ti", "Ti", "Ti", "Ti", "Ti", "Ti", "Ti", "Ti", "Si", "Si", "Si", "Si", "Si", "Si", "Si", "Si", "Si", "Si", "Si", "Si", "Ti", "Ti", "Ti", "Ti", "Ti", "Ti", "Si", "Si", "Si", "Si", "Si", "Si", "Si", "Si", "Si", "Si", "Si", "Si", "Ti", "Ti", "Ti", "Ti", "Ti", "Ti", "Si", "Si", "Si", "Si", "Si", "Si", "Si", "Si", "Si", "Si", "Si", "Si", "In", "In", "In", "In", "In", "In", "In", "In", "In", "In", "In", "In", "In", "In", "In", "In", "In", "In", "In", "In", "In", "In", "In", "In", "In", "In", "In", "In", "In", "In", "In", "In", "In", "In", "In", "In", "In", "In", "In", "In", "In", "In", "In", "In", "In", "In", "In", "In"], "positions_angstrom": [[1.218, 0.607, 5.513], [5.966, 0.607, 5.513], [3.615, 4.732, 5.513], [8.363, 4.732, 5.513], [6.012, 8.857, 5.513], [10.76, 8.857, 5.513], [1.177, 3.518, 5.513], [5.924, 3.518, 5.513], [3.574, 7.643, 5.513], [8.321, 7.643, 5.513], [5.97, 11.768, 5.513], [10.718, 11.768, 5.513], [8.319, 2.062, 5.5], [3.572, 2.062, 5.5], [10.716, 6.187, 5.5], [5.969, 6.187, 5.5], [3.618, 10.312, 5.5], [8.366, 10.312, 5.5], [1.198, 2.062, 7.63], [5.946, 2.062, 7.63], [3.595, 6.187, 7.63], [8.343, 6.187, 7.63], [5.992, 10.312, 7.63], [10.74, 10.312, 7.63], [8.299, 3.454, 7.63], [3.551, 3.454, 7.63], [10.696, 7.579, 7.63], [5.948, 7.579, 7.63], [3.597, 11.704, 7.63], [8.345, 11.704, 7.63], [3.593, 0.671, 7.63], [8.341, 0.671, 7.63], [5.99, 4.796, 7.63], [1.243, 4.796, 7.63], [8.387, 8.92, 7.63], [3.64, 8.92, 7.63], [2.375, 0.002, 9.788], [7.121, -0.0, 9.804], [4.77, 4.126, 9.793], [9.515, 4.126, 9.795], [7.166, 8.249, 9.789], [2.419, 8.251, 9.79], [2.407, 2.737, 9.789], [7.154, 2.725, 9.784], [4.803, 6.852, 9.786], [9.554, 6.86, 9.782], [7.202, 10.985, 9.779], [2.452, 10.97, 9.788], [9.484, 1.39, 9.786], [4.735, 1.403, 9.78], [2.387, 5.526, 9.784], [7.13, 5.519, 9.78], [4.779, 9.638, 9.786], [9.532, 9.651, 9.784], [2.332, 4.169, 11.934], [7.199, 4.093, 11.918], [4.86, 8.206, 11.948], [9.479, 8.29, 11.927], [4.672, 0.04, 11.923], [9.549, -0.041, 11.924], [2.324, 1.49, 11.937], [7.274, 1.434, 11.913], [4.895, 5.553, 11.888], [9.476, 5.619, 11.931], [7.116, 9.744, 11.925], [2.6, 9.666, 11.904], [9.552, 2.626, 11.945], [4.615, 2.698, 11.894], [2.251, 6.824, 11.89], [7.217, 6.759, 11.924], [4.846, 10.89, 11.927], [9.356, 10.943, 11.906], [13.606, 9.196, 14.575], [10.09, 7.224, 14.538], [15.983, 5.285, 14.484], [14.246, 12.3, 14.333], [10.722, 10.323, 14.177], [16.644, 8.331, 14.333], [14.89, 15.359, 14.507], [11.245, 13.415, 14.53], [17.336, 11.439, 14.572], [13.008, 6.103, 14.214], [11.925, 16.513, 14.344], [17.886, 14.514, 14.214], [11.5, 6.885, 17.124], [8.119, 5.923, 17.022], [14.2, 5.122, 17.049], [11.915, 9.974, 17.062], [8.625, 9.057, 17.016], [14.871, 8.211, 17.162], [12.64, 13.068, 17.168], [9.35, 12.131, 17.117], [15.388, 11.352, 17.076], [13.265, 16.186, 17.132], [9.934, 15.223, 16.982], [16.184, 14.402, 17.052], [13.265, 6.701, 19.656], [9.896, 5.67, 19.656], [16.023, 4.638, 19.656], [13.876, 9.794, 19.656], [10.507, 8.763, 19.656], [16.634, 7.732, 19.656], [14.486, 12.888, 19.656], [11.118, 11.857, 19.656], [17.244, 10.826, 19.656], [15.097, 15.982, 19.656], [11.728, 14.95, 19.656], [17.855, 13.919, 19.656], [12.351, 8.453, 22.355], [8.982, 7.422, 22.355], [15.109, 6.39, 22.355], [12.962, 11.546, 22.355], [9.593, 10.515, 22.355], [15.719, 9.484, 22.355], [13.572, 14.64, 22.355], [10.204, 13.609, 22.355], [16.33, 12.578, 22.355], [11.74, 5.359, 22.355], [10.814, 16.703, 22.355], [16.941, 15.671, 22.355]]}, "work_of_adhesion_is_capped": "The calculated work to part is larger than the metal's own work of cohesion, so the work of adhesion is the latter. The work to part is the interface's, and a margin of under about 0.1 J/m² doesn't settle which would break first.", "notes_on_the_results": {"warnings": ["The first layer's atoms have moved sideways against one another by 0.8 Å in rms, so that layer has turned or rearranged under the rest of the film, and the results are for that structure. In PET-MAD this placing takes 1.27 J/m² to part, against a median of 1.27 for all 16."]}, "run_times": ["search of a film's placings with PET-MAD (120 atoms): 114 s on 16 vCPUs (Intel Xeon).", "r²SCAN+rVV10 relaxation of a slab, 5 runs (48 to 120 atoms): 32 to 437 s each on 16 vCPUs (AMD EPYC, Intel Xeon)."]}